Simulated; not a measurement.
{"formula": "Rb2CdPuO6", "space_group": "Fm-3m", "property": "orbital make-up of the electronic states", "method": {"name": "r²SCAN, with Löwdin's projections of the states", "program": "our DFT code", "known_error": "In our tests on 61 crystals, our DFT code and VASP agreed within 0.05 eV on a centre and 1 point on a share nine times in ten, but another choice of orbitals often changes a share by 10 to 60% of itself, and typically moves a centre by 0.1 eV, or by 0.3 for an early metal's d and 0.7 for a metal's p."}, "notes": ["Our DFT code projects the states on free atoms' orbitals, made orthogonal by Löwdin's method, and our own script averages over energy, so counts and shares are approximate.", "A shell's centre is the mean energy of the middle 80% of its filled states, over all its element's atoms, and its marks are the means around their 10% and 90% points. Its count includes its share of the bonds, so a formally empty shell has one too.", "What a shell has below the lowest energy that is counted, as in the 2s bands of N, O and F, is left out, so its count can be short.", "In our tests against measurement (in arXiv:1505.05245 and arXiv:2007.11150), r²SCAN put the d states of Zn and Cd 1.6 to 3.2 eV too high.", "Energies are from the Fermi level, and states are counted down to −12 eV, or −17 for Rb 4p and Cd 4d. A shell may have gaps between its marks, so its centre is a mean and needn't be a level. Weight in a distant band can pull a mark far out, and the centre too.", "In reality the 5f states of Pu are much changed by spin–orbit coupling and by correlation, which are left out, so their figures are only a rough guide.", "Densities of states are of both spins, and are converged to about 5%, except beside narrow peaks and in dips. Those at the Fermi level are averaged over about 0.1 eV, so beside a steep edge they take in its tail.", "The empty d shell of Rb isn't projected on, though those of Ca, Sr and Ba are. So the other atoms' figures take in part of that weight, and can read up to about a fifth higher than they would beside one of those three.", "The rest of the states lies in shells that aren't named, such as most elements' outer s, or in no orbital, as between the atoms. Most metals' empty p shells aren't projected on, so their neighbours' counts and shares take in part of that weight.", "The d shell of Pu is wide enough to take in part of the neighbours' states, so its weight in the filled states and at the Fermi level can be too high.", "These states are calculated without spin–orbit coupling, which would split Rb 4p.", "The remaining notes are on the crystal's structure and ground state.", "A partly filled 5f shell has several states in r²SCAN, and a calculation can end in one that is up to 0.1 eV per atom above the lowest, with another gap and another ranking of the magnetic orders.", "r²SCAN can give a metal moments that are too large, or that the real one lacks, and can choose the wrong order."], "caution": "The crystal's structure or ground state is in some doubt; see the notes after the results.", "values": {"filled_shells": {"Rb 4p": {"electrons_per_atom": 5.9, "centre_eV": -8.65, "lower_mark_eV": -8.8, "upper_mark_eV": -8.0}, "Cd 4d": {"electrons_per_atom": 9.9, "centre_eV": -6.79, "lower_mark_eV": -7.1, "upper_mark_eV": -5.7}, "Pu 6d": {"electrons_per_atom": 1.7, "centre_eV": -3.2, "lower_mark_eV": -6.6, "upper_mark_eV": -2.7}, "Pu 5f": {"electrons_per_atom": 4.8, "centre_eV": -1.93, "lower_mark_eV": -3.2, "upper_mark_eV": -0.6}, "O 2p": {"electrons_per_atom": 4.7, "centre_eV": -2.02, "lower_mark_eV": -4.0, "upper_mark_eV": -0.5}}, "states_at_the_fermi_level_per_eV_per_atom": 0.35, "mean_states_per_eV_per_atom_in_ranges_from_the_fermi_level": {"−1.5 to 0 eV": 0.81, "−0.3 to 0 eV": 0.43, "0 to 0.3 eV": 0.33, "0 to 1.5 eV": 0.067}, "shares_at_the_fermi_level_percent": {"O 2p": 79, "Pu 5f": 9, "Cd 4d": 2, "the rest": 9}, "states_at_the_fermi_level_per_eV_per_atom_of_its_element": {"Cd 4d": 0.076, "Pu 6d": 0.006, "Pu 5f": 0.32, "O 2p": 0.47}}, "structure": {"cell": {"a": 8.511}, "sites": [["Rb", "8c", 0.25, 0.25, 0.25], ["Cd", "4a", 0, 0, 0], ["Pu", "4b", 0.5, 0.5, 0.5], ["O", "24e", 0.2682, 0, 0]], "relaxed_in": "r²SCAN", "starting_structure": "a calculated one from the Alexandria database"}, "ground_state": {"method": "r²SCAN", "program": "our DFT code", "energy_above_hull_meV_per_atom": 64, "magnetic_order": "ferromagnetic"}, "notes_on_the_results": {"notes": ["Within 1.5 eV of the Fermi level the density of states, per eV and atom and averaged over about 0.1 eV, is highest (1.78) at −0.65 eV. It stays above half of that from −0.97 to −0.38 eV. Within 1.5 eV of the Fermi level it is lowest (0.000) at +1.10 eV.", "The remaining notes are on the crystal's structure and ground state.", "The ground state's moments on plutonium are the spins alone, without the orbital moments that spin–orbit coupling brings. The real moments on plutonium, and their order, may be quite different, or they may vanish.", "r²SCAN puts the filled 5f levels of plutonium too high and the empty ones too low, which can close a gap, and then makes its magnetic order unreliable. Such salts are usually insulators, so the real crystal may well have a gap."]}, "run_times": {"this_property": ["Our DFT code, r²SCAN single point with density of states, 2 runs (10 atoms, 7×7×7 k-mesh, 14×14×14 k-mesh for the density of states, spin-polarised): 22 to 26 s each on 16 vCPUs (Intel Xeon)."]}}